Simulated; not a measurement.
{"formula": "La2PtSe", "space_group": "R-3m", "property": "relaxed structure and formation energy", "method": {"name": "r²SCAN+rVV10", "program": "our DFT code"}, "notes": ["A learned potential took the relaxation's first steps, and DFT finished it. No distortion of lower symmetry was looked for, except any that an order of spins or orbitals brings, so the crystal may be unstable against one.", "The values with spin–orbit coupling rest on a further run, with no atom moved. All the others leave it out. In our tests on six compounds, our DFT code and VASP differed by 0.01 eV per atom on average in the coupling's effect on the formation energy.", "The hull is built from a list of measured and predicted phases of these elements, in the same method. Most of those were relaxed by a learned potential and then loosely by DFT, which in a few left the potential's cell as it was.", "In our tests the cohesive energies of 22 transition metals missed by 0.4 eV per atom on average, and a compound carries its elements' errors in proportion.", "The states at the Fermi level are averaged over about 0.1 eV.", "The formation energy is relative to double hcp La, fcc Pt and trigonal Se.", "Our list of phases has no other structure of this formula, so none was compared."], "structure": {"cell": {"a": 4.189, "c": 22.268}, "sites": [["La", "6c", 0, 0, 0.2566], ["Pt", "3a", 0, 0, 0], ["Se", "3b", 0, 0, 0.5]], "relaxed_in": "r²SCAN+rVV10", "before_relaxation": {"source": "a calculated one from the Alexandria database", "space_group": "R-3m", "cell": {"a": 4.215, "c": 22.348}, "sites": [["La", "6c", 0, 0, 0.2564], ["Pt", "3a", 0, 0, 0], ["Se", "3b", 0, 0, 0.5]]}}, "values": {"formation_energy_eV_per_atom": -1.697, "energy_above_hull_meV_per_atom": 59, "cohesive_energy_eV_per_atom": 6.02, "band_gap_eV": 0.0, "states_at_fermi_level_per_eV_per_atom": 0.47, "unenhanced_sommerfeld_coefficient_mJ_per_K2_per_mol_of_atoms": 1.1, "density_g_per_cm3": 8.12, "volume_Å3_per_atom": 28.2, "magnetic_order": "none", "formation_energy_with_spin_orbit_eV_per_atom": -1.682, "band_gap_with_spin_orbit_eV": 0.0, "states_at_fermi_level_with_spin_orbit_per_eV_per_atom": 0.33, "dimensions_of_bonding": 3, "is_polar": false, "nearest_neighbours_Å": {"La–Pt": 2.96, "La–Se": 3.14}, "neighbours": {"La": "3 Pt at 2.96 Å and 3 Se at 3.14 Å", "Pt": "6 La at 2.96 Å [octahedron]", "Se": "6 La at 3.14 Å [SeLa₆ octahedron, angles 84 to 96°]"}, "lowest_mixture_of_other_formulas": [{"formula": "LaPt", "space_group": "Cmcm", "share_of_atoms": 0.5, "formation_energy_eV_per_atom": -1.237, "structure_is_from": "the Materials Project"}, {"formula": "LaSe", "space_group": "Fm-3m", "share_of_atoms": 0.5, "formation_energy_eV_per_atom": -2.274, "structure_is_from": "the Materials Project"}], "energy_above_that_mixture_meV_per_atom": 59}, "notes_on_the_results": {"notes": ["Through its 3 Se, La shares edges with 3 La, and corners with 9 La (La–Se–La 84 to 180°). That count leaves out Pt.", "No lower state came from starting with parallel or opposed spins."], "on_the_method": {"known_error": "On compounds with a large volume per atom in our tests, it missed measured formation enthalpies by 0.06 eV per atom and volumes by 1.7% on average. Its competing phases and elements may have used any of our builds. Put on one zero, their energies agreed within 0.13 meV per atom in nine of ten, but about one magnetic run in fifty ended in another state."}}, "run_times": {"relaxation_and_ground_state": ["The learned potential PET-MAD, first guess at the structure, which DFT may not use (4 atoms): 14 s on 4 vCPUs (AMD EPYC).", "Our DFT code, r²SCAN+rVV10 single point, 9 runs: from 6 s (4 atoms, 392 k-points, light settings) to 19 s (8 atoms, 169 k-points, spin-polarised, light settings) on 4 vCPUs (AMD EPYC), summing to 1.7 min.", "Our DFT code, r²SCAN+rVV10 single point, 2 runs (8 atoms, 196 k-points, spin-polarised, light settings): 12 to 14 s each on 16 vCPUs (AMD EPYC).", "Our DFT code, r²SCAN+rVV10 relaxation (4 atoms, 392 k-points, 5 steps): 15 s on 4 vCPUs (AMD EPYC).", "Our DFT code, r²SCAN+rVV10 relaxation (4 atoms, 2,048 k-points, 4 steps): 12 s on 16 vCPUs (AMD EPYC).", "Our DFT code, r²SCAN+rVV10 single point with band energies (4 atoms, 400 k-points, bands at 213 k-points): 13 s on 4 vCPUs (AMD EPYC).", "Our DFT code, r²SCAN+rVV10 single point with density of states (4 atoms, 1,372 k-points): 22 s on 4 vCPUs (AMD EPYC).", "Our DFT code, r²SCAN+rVV10+SOC single point with density of states (4 atoms, 1,372 k-points): 17 s on 16 vCPUs (AMD EPYC).", "Together these used 26 vCPU-minutes."]}}